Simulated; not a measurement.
{"formula": "Dy5Si3C", "space_group": "P6_3/mcm", "property": "electric field gradients and quadrupole couplings", "method": {"name": "r²SCAN", "program": "our DFT code", "known_error": "In our tests on 74 crystals, 83 quadrupole couplings of various elements lay typically 10% from the measured ones, and within 25% four times in five, though small ones can be far off."}, "notes": ["The gradients are for atoms at rest. Vzz is the tensor's principal value of largest size. A site's number counts its element's sites in the structure's order.", "In our tests on five metals of lanthanides with 4f in the core, each relaxed in both codes, our DFT code's and VASP's gradients at atoms other than the lanthanide and Pt differed by up to a quarter, and small ones and their asymmetries by more.", "The remaining notes are on the crystal's structure and ground state.", "Dy is calculated as trivalent, with its 4f electrons held in the core, so their moment and levels are left out. Its PAW file is pslibrary's, regenerated with an added f projector that was set by agreement with VASP."], "caution": "Some of these results are doubtful; see the notes after them.", "structure": {"cell": {"a": 8.423, "c": 6.446}, "sites": [["Dy", "4d", "1/3", "2/3", 0], ["Dy", "6g", 0.2217, 0, 0.25], ["Si", "6g", 0.5891, 0, 0.25], ["C", "2b", 0, 0, 0]], "relaxed_in": "r²SCAN", "starting_structure": "a calculated one from the Materials Project"}, "values": {"sites": {"Dy1": {"Vzz_1e21_V_per_m2": null}, "Dy2": {"Vzz_1e21_V_per_m2": null}, "Si": {"Vzz_1e21_V_per_m2": 3.96, "asymmetry": 0.22}, "C": {"Vzz_1e21_V_per_m2": -1.2, "asymmetry": 0.0, "Vzz_axis": "along c"}}}, "ground_state": {"method": "r²SCAN", "program": "our DFT code", "energy_above_hull_meV_per_atom": 45, "magnetic_order_without_4f_moments": "none"}, "notes_on_the_results": {"notes": ["In 10²¹ V/m², Vzz comes out as −1.08 (asymmetry 0.00) at Dy1 and −13.7 (asymmetry 0.15) at Dy2. That isn't given as a value, since the 4f electrons are frozen as a round shell, which leaves out their own gradient.", "By Löwdin's projections, C's p orbital along the axis of Vzz holds 1.16 electrons, and the two across it 1.10 each on average. These counts move charge from anions to cations, so they compare only between sites with like neighbours, and to about 0.03 electron. In our tests an imbalance of under 0.2 electron followed the gradient poorly.", "At Si, a coarser mesh of k-points may change the gradient by up to a quarter, or by 0.04 × 10²¹ V/m² where it is small."]}, "run_times": {"this_property": ["Our DFT code, r²SCAN single point with electric field gradients, 2 runs (18 atoms): 9 s (288 k-points) and 11 s (640 k-points) on 16 vCPUs (AMD EPYC).", "Our DFT code, r²SCAN single point (18 atoms, 288 k-points): 12 s on 16 vCPUs (AMD EPYC).", "Together these used 8.5 vCPU-minutes."]}}